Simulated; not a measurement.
{"formula": "MgScGaO4", "space_group": "Imma", "property": "point defect", "of": {"defect": "Pr on Sc's site"}, "method": {"name": "r²SCAN supercell at one k-point, searched from several starting structures in PBEsol, relaxed in VASP, given its energies by single points in our DFT code, corrected for its size, and set against HSE06's band edges, with the 4f electrons of Pr held in the core, as many as Pr³⁺ has", "program": "VASP 6.6.1 for the supercells' structures, with our DFT code for their energies, our DFT code for the band edges and the permittivity, and pydefect 0.10.1 for the correction", "known_error": "This sort of defect wasn't checked systematically, but donors' levels deeper than 0.1 eV were 0.4 eV from measured ones on average, and anion vacancies' 0.6 eV; any level at which the 4f shell of Pr gains or loses an electron is missing, and so is any charge that needs one, and localised holes were up to 0.8 eV too deep; formation energies were 0.5 eV off for Schottky and Frenkel pairs, nearly all in halides, and a like calculation of neutral oxygen vacancies was 0.8 eV off. All those tests but the oxygen vacancies' had VASP's energies for the supercells, and not our DFT code's. The cells weren't relaxed again in our DFT code, which would usually change the energies only slightly. A capture's relaxation and emission peak are more sensitive to that."}, "notes": ["Charges from +2 to −2 were calculated, in a supercell of 84 atoms whose images lie 10.3 Å apart. There, at one mean-value k-point, away from Γ, VASP relaxed 16 defect structures with PBEsol, and then, with r²SCAN, the best at each charge that the defect held. A relaxation stops, often at its first step in the second functional, once it is predicted to gain under 4 meV more in the first or 8 meV in the second, and that gain is counted. One that runs out of steps may have up to 50 meV left. The size correction (after Kumagai and Oba) uses a static permittivity of 11.2 to 12.2 by axis.", "The 4f electrons of Pr are held in the core, so any band edge, level or trapping that they would bring is left out.", "O₂ is taken as no richer than at 1000 K and 1 bar, and all else is at 0 K.", "An electron that might trap itself beside it wasn't sought. Only the nearest neighbours are listed, so longer bonds may be left out. HSE06 often makes so wide a gap too narrow, by a few tenths of an eV or, in the widest, by over 2 eV, so levels may lie further from one edge or both than is given, and one just inside the true gap may be missed. The edges' error also passes into the formation energies of charged states, and of those with a shallow or localised carrier.", "The remaining notes are on the crystal's structure and ground state.", "The gap in r²SCAN is typically 20 to 30% too narrow, by our tests."], "caution": "Some of these results are doubtful; see the notes after them.", "structure": {"cell": {"a": 5.943, "b": 6.068, "c": 8.454}, "sites": [["Mg", "4c", 0.25, 0.25, 0.25], ["Sc", "4a", 0, 0, 0], ["Ga", "4e", 0, 0.25, 0.6293], ["O", "8h", 0, 0.007, 0.2468], ["O", "8i", 0.2435, 0.25, 0.0031]], "relaxed_in": "r²SCAN", "starting_structure": "a calculated one from the Alexandria database"}, "values": {"host_band_gap_eV": 4.78, "stable_charges": [1, 0], "transition_levels": [{"charges": "+1/0", "above_valence_band_eV": 0.75, "below_conduction_band_eV": 4.03, "kind": "hole localised at the defect"}], "formation_energy_with_fermi_level_at_valence_band_top_eV": {"+1": 2.1, "0": 2.85}, "formation_energy_with_fermi_level_in_mid_gap_eV": 2.85, "growth_for_these_energies": {"favours_the_defect": "most", "chemical_potentials_from_elements_at_0_K_eV": {"Pr": -7.75, "Sc": -7.99}, "in_equilibrium_with": ["the phases into which the crystal would decompose, in its place", "solid MgO from the Materials Project", "solid Sc₂O₃ from the Materials Project", "solid MgGa₂O₄ from OQMD", "solid Pr₃Sc₂Ga₃O₁₂ (structure by analogy)"]}, "unpaired_electrons_outside_4f_shells": {"+1": 1, "0": 0}, "capture_of_a_carrier": {"charge_before": 1, "captures": "electron", "zero_phonon_line_eV": 4.03, "relaxation_energy_eV": 0.83, "mean_phonon_energy_meV": 61, "huang_rhys_factor": 13.6, "classical_barrier_to_nonradiative_capture_eV": 3.06, "emission_peak_if_radiative_eV": 3.19, "emission_width_at_300_K_eV": 0.58}}, "ground_state": {"method": "r²SCAN", "program": "our DFT code", "energy_above_hull_meV_per_atom": 36, "magnetic_order": "none"}, "notes_on_the_results": {"notes": ["Aligned by the mean electrostatic potential, HSE06's valence-band top lies 0.77 eV below r²SCAN's, and its conduction-band bottom 0.38 eV above r²SCAN's, whose gap is 3.63 eV with the supercell's settings. Unless it is said below, a deep level stays put while those edges move, so its depth changes by that edge's shift.", "The formation energies and levels are from single points in our DFT code with r²SCAN, at the same k-point, on the structures that VASP relaxed: the perfect cell's and the defect's at charges of +2, +1 and 0, and also as the trapped hole distorts it. The elements' energies are our DFT code's too, as the chemical potentials are. The structures, the spins, the orbitals that decide which states count and the relaxation that follows a capture are VASP's. So are r²SCAN's own gap and band edges above, and the energy by which the perfect crystal traps a carrier, which therefore compares only roughly with the energies here. Our DFT code holds the 4f electrons of Pr in the core too, with an f projector that was set by agreement with VASP.", "At the level (+1/0) the hole is localised on a single O (one with 1 Ga, 2 Mg and 1 Pr neighbours). Its energy is taken from the orbital that it empties, in the distorted cell with that orbital filled, since r²SCAN would spread it out, and moves with the valence-band top from r²SCAN to HSE06.", "At a charge of 0, it has 6 O at 2.31 Å, where Sc had 6 O at 2.09 Å. At a charge of +1 the defect has the localised hole. 61% of its orbital is on one O, with 18% on another O, 4.6 Å away. The first O's bond to Ga, of 1.87 Å, lengthens by 0.11 Å, its 2 bonds to Mg, of 2.10 Å, lengthen by 0.10 Å, and its bond to Pr, of 2.31 Å, lengthens by 0.03 Å.", "The competing phases have Pr only as trivalent, so a real phase with another valence could raise the defect's least cost. These energies put the crystal 36 meV per atom above its competing phases of other formulas, so it is taken as level with them, which narrows the chemical potentials' range or fixes them.", "At a charge of +1 the defect can capture an electron from the conduction-band bottom, which frees 4.03 eV. The atoms then move, by 1.6 amu^½ Å in mass-weighted distance, and give 0.83 eV to phonons, so the emission peaks at 3.19 eV. Of that relaxation, 0.37 eV is the correction for the cell's size, mostly for the ions' polarisation beyond it. The motion and its forces are only those within the cell. By the forces that set off that motion, the phonons' mean energy is 61 meV, and so the Huang–Rhys factor is 14. That makes the band 0.53 eV wide at half its height in the cold, and 0.58 eV at 300 K. The two states' parabolas cross 3.1 eV up, which is the classical barrier to capture without light. Any error in HSE06's gap passes into these energies. Stiff modes rule the phonons' mean energy, so the Huang–Rhys factor is a lower bound. This isn't the light of a transition within Pr's own d or f shells, which wasn't calculated. In our tests in GaN, this method's emission peaks were 0.15 to 0.9 eV too low.", "By this method a hole also traps itself in the perfect crystal, by 0.59 eV, so no more than the rest of its depth binds it to the defect.", "With the Fermi level at the valence-band top, the formation energy is 4.31 eV at a charge of +2. By these runs that charge is never stable, and in a larger cell the defect may not keep it."]}, "run_times": {"this_property": ["Our DFT code, r²SCAN single point (14 atoms, 4×4×4 k-mesh): 8 s on 4 vCPUs (Intel Xeon).", "Our DFT code, HSE06 single point with band energies (14 atoms, 45 k-points, bands at 2 k-points): 18 s on 16 vCPUs (AMD EPYC).", "Our DFT code, r²SCAN single point with band energies (14 atoms, 5×5×5 k-mesh, bands at 4 k-points): 10 s on 4 vCPUs (Intel Xeon).", "Our DFT code, r²SCAN DFPT Γ-point phonons, permittivity and Born charges with their ground state (14 atoms, 4×4×4 k-mesh, further k-points of its own for the field's response): 21 s on 16 vCPUs (AMD EPYC).", "pydefect, finite-size charge corrections, 21 runs: 1 to 3 s each on 4 vCPUs (AMD EPYC), summing to 35 s.", "Our DFT code, r²SCAN single point, 4 runs (84 atoms, 1 k-point): from 24 s to 36 s (spin-polarised, charged cell) on 16 vCPUs (Intel Xeon), summing to 1.8 min.", "Our DFT code, r²SCAN single point (84 atoms, 1 k-point): 20 s on 4 vCPUs (Intel Xeon).", "Our DFT code, r²SCAN single point with band energies (14 atoms, 5×5×5 k-mesh, bands at 16 k-points): 11 s on 4 vCPUs (Intel Xeon).", "Its runs, timed or not, include those on the perfect crystal, and any on an element, but not those behind its hull of competing phases."]}}